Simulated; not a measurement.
{"formula": "Al4TiO8", "space_group": "C2/m", "property": "point defect", "of": {"defect": "N on O's site", "site": ["O", "4i", 0.439, 0, 0.0834]}, "method": {"name": "HSE06 supercell at one k-point, with the atoms held where r²SCAN left them after a search in PBEsol, and corrected for its size", "program": "VASP 6.6.1, with our DFT code for the band gap and the permittivities, and pydefect 0.10.1 for the correction", "known_error": "Only two deep acceptors' levels were checked, which were 0.06 and 0.13 eV deeper than measured."}, "notes": ["Only the nearest neighbours are listed, so longer bonds may be left out.", "In such a compound of Ti, HSE06's gap may be too wide as well as too narrow, and the levels' depths err with it.", "The remaining notes are on the crystal's structure and ground state.", "The gap in r²SCAN is typically 20 to 30% too narrow, by our tests."], "caution": "Some of these results are doubtful; see the notes after them.", "values": {"host_band_gap_eV": 4.17, "stable_charges": null, "transition_levels": [{"charges": "+1/0", "above_valence_band_eV": null, "below_conduction_band_eV": null}, {"charges": "0/-1", "above_valence_band_eV": 1.94, "below_conduction_band_eV": 2.23}]}, "structure": {"cell": {"a": 11.724, "b": 2.935, "c": 9.248, "beta": 123.82}, "sites": [["Al", "4i", 0.238, 0, 0.6323], ["Al", "4i", 0.4631, 0, 0.2892], ["Ti", "2a", 0, 0, 0], ["O", "4i", 0.1047, 0, 0.6846], ["O", "4i", 0.1702, 0, 0.2259], ["O", "4i", 0.3564, 0, 0.5435], ["O", "4i", 0.439, 0, 0.0834]], "relaxed_in": "r²SCAN", "starting_structure": "a calculated one, made by putting other elements into a structure from the Materials Project or the Crystallography Open Database and relaxing it with the learned potential PET-OMat"}, "ground_state": {"method": "r²SCAN", "program": "our DFT code", "energy_above_hull_meV_per_atom": 21, "magnetic_order": "none"}, "notes_on_the_results": {"notes": ["Charges from +1 to −1 were calculated, in a supercell of 104 atoms whose images lie 11.0 Å apart. There, at one mean-value k-point, away from Γ, VASP relaxed eleven defect structures with PBEsol, and then, with r²SCAN, the best at each charge that the defect held. A relaxation stops, often at its first step in the second functional, once it is predicted to gain under 4 meV more in the first or 8 meV in the second, and that gain is counted. One that runs out of steps may have up to 50 meV left. The size correction (after Kumagai and Oba) uses a static permittivity of 8 to 43 by axis. Of three sites it is on the one that is lowest at a charge of −1, by 0.50 and 0.75 eV in PBEsol. Its other charges were started only there, and on another site its levels may differ. Of the four sites that O has, only three were calculated.", "VASP then ran HSE06 on three of the defect's structures and on the perfect cell, with the atoms held. Those are the states that were stable in r²SCAN or might become so, and the hybrid hasn't tested any other charge. The valence-band top is the perfect cell's highest level, moved by r²SCAN's step from its k-point to the true top, and the gap of 4.2 eV is HSE06's by our DFT code.", "The study in r²SCAN has these doubts. At a charge of +1, but for the move of the valence-band top to HSE06's, holes are bound hardly more deeply than in the perfect crystal, if at all, and may lie on the host. So that charge isn't counted. Whether a charge more positive than 0 is stable isn't known, since that turns on an energy that this method can't give. The hybrid ran only on its structures, so a level beside a charge of +1 isn't settled here either.", "As the Fermi level rises through the gap, the defect's charge seems to go from +1 to 0, then −1. (+1/0) isn't settled, and came out 0.16 eV above the valence-band top and 4.02 eV below the conduction-band bottom. (0/−1) lies 1.94 eV above the valence-band top and 2.23 eV below the conduction-band bottom.", "Counting from the valence-band top, the study from r²SCAN's energies, in the same gap, has (+1/0) at 0.50 eV; (0/−1) at 2.05 eV. Not all of that study's levels are settled.", "At a charge of −1, it has 1 Al at 1.81 Å and 2 Ti at 1.87 Å, where O had 1 Al at 1.76 Å and 2 Ti at 1.97 Å. At a charge of 0, with one unpaired electron and 72% of the atoms' spin on one N, it has 1 Al at 1.84 Å and 2 Ti at 2.01 Å, where O had 1 Al at 1.76 Å and 2 Ti at 1.97 Å. At a charge of +1, it has 1 Al at 1.86 Å and 2 Ti at 2.03 Å, where O had 1 Al at 1.76 Å and 2 Ti at 1.97 Å.", "At a charge of +1, HSE06 leaves a force of 0.8 eV/Å, net of any in the perfect cell, on an atom, so that state might gain up to some tenths of an eV by relaxing."]}, "run_times": {"this_property": ["Our DFT code, r²SCAN single point (13 atoms, 80 k-points): 6 s on 4 vCPUs (Intel Xeon 6975P-C).", "Our DFT code, HSE06 single point with band energies (13 atoms, 108 k-points, bands at 3 k-points): 63 s on 16 vCPUs (AMD EPYC).", "Our DFT code, r²SCAN single point with band energies (13 atoms, 144 k-points, bands at 4 k-points): 9 s on 4 vCPUs (AMD EPYC).", "Our DFT code, r²SCAN DFPT Γ-point phonons, permittivity and Born charges with their ground state (13 atoms, 108 k-points, further k-points of its own for the field's response): 40 s on 4 vCPUs (Intel Xeon 6975P-C).", "pydefect, finite-size charge corrections, 12 runs: 2 to 3 s each on 4 vCPUs (AMD EPYC), summing to 34 s.", "Its runs, timed or not, include those on the perfect crystal, and the semilocal search for the defect's structures."]}}